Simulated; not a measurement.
{"formula": "NaVTeO5", "space_group": "P2_1/c", "property": "Bader charges", "method": {"name": "r²SCAN, with Bader's analysis of the density", "program": "our DFT code", "known_error": "In our tests on over 100 crystals, our DFT code's and VASP's mean charges of an element differed by 0.01 e in the median, and by about 0.3 e at most, in perchlorates, where our DFT code's match a calculation with all the electrons."}, "notes": ["Sites are numbered by element in the order of the structure's list, and are given only where an element's atoms differ by 0.05 e or more.", "A Bader charge is not an oxidation state: in a salt it's usually smaller, and in an alloy it also counts how the atoms share the space.", "Our own script averages the atoms' charges, and gives any maximum of the density on a bond between two like atoms of a non-metal or metalloid to those atoms.", "The values leave out spin–orbit coupling.", "The remaining notes are on the crystal's structure and ground state.", "In a chromate or an alkali metal's vanadate, the gap in r²SCAN can be too wide, as four were by 15 to 23% in our tests."], "values": {"mean_charges_e": {"Na": 0.91, "V": 2.24, "Te": 2.47, "O": -1.12}, "charges_of_unlike_sites_e": {"O1": -1.22, "O2": -1.03, "O3": -1.19, "O4": -1.18, "O5": -1.0}, "mean_basin_volumes_Å3": {"Na": 8.9, "V": 7.6, "Te": 15.6, "O": 15.7}}, "structure": {"cell": {"a": 5.823, "b": 11.458, "c": 6.817, "beta": 103.19}, "sites": [["Na", "4e", 0.1758, 0.2143, 0.1804], ["V", "4e", 0.3289, 0.6228, 0.5878], ["Te", "4e", 0.2409, 0.5617, 0.0956], ["O", "4e", 0.124, 0.0913, 0.5198], ["O", "4e", 0.1405, 0.71, 0.6661], ["O", "4e", 0.1653, 0.5561, 0.3561], ["O", "4e", 0.4362, 0.5154, 0.7735], ["O", "4e", 0.4527, 0.2004, 0.9579]], "relaxed_in": "r²SCAN", "starting_structure": "a measured one from the Crystallography Open Database"}, "ground_state": {"method": "r²SCAN", "program": "our DFT code", "energy_above_hull_meV_per_atom": 0, "magnetic_order": "none"}, "run_times": {"this_property": ["Our DFT code, r²SCAN single point with Bader charges (32 atoms, 108 k-points): 31 s on 16 vCPUs (Intel Xeon)."]}}